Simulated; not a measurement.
{"formula": "CoNi3", "space_group": "I4/mmm", "property": "magnetic moments under pressure", "method": {"name": "r²SCAN, from cells of slightly less and more volume with the shape and atoms relaxed, at 0 K", "program": "dft", "known_error": "In our tests of r²SCAN on three strongly magnetic metals, the net moment's fall with pressure was within 12% of the measured one in two of them, but three times too small in YFe₂, and in 29 crystals whose d ln m/d ln V was 1 or more, another meta-GGA found no magnetic order in half, and typically differed by a factor of two in the rest."}, "notes": ["The remaining notes are on the crystal's structure and ground state.", "r²SCAN puts the magnetic metals Cr, Fe and Co too low in energy beside many of their compounds, so one that has been made can seem unstable, most of all where that element is among its competing phases.", "r²SCAN can give a metal moments that are too large, or that the real one lacks, and can choose the wrong order."], "values": {"log_moment_slope_with_log_volume": 0.61, "hydrostatic_bulk_modulus_GPa": 216}, "structure": {"cell": {"a": 3.464, "c": 14.118}, "sites": [["Co", "4e", 0, 0, 0.1269], ["Ni", "4c", 0, 0.5, 0], ["Ni", "4d", 0, 0.5, 0.25], ["Ni", "4e", 0, 0, 0.3768]], "relaxed_in": "r²SCAN", "starting_structure": "a calculated one from the Alexandria database"}, "ground_state": {"method": "r²SCAN", "program": "dft", "energy_above_hull_meV_per_atom": 22, "magnetic_order": "ferromagnetic"}, "notes_on_the_results": {"notes": ["With 2% less and more volume (steps of 0.02 in ln V), and the shape and atoms relaxed, in the same magnetic order, the pressure changes by +4.54 and −4.10 GPa, which is a bulk modulus of 216 GPa. Each 1% of volume changes a by 0.31% and c by 0.37%.", "The integral of the spin density's size, which is 1.23 μB per atom, changes by −1.18% when squeezed and by +1.26% when stretched, so d ln m/d ln V is 0.61. The net moment changes by −0.039 and +0.043 μB per formula unit.", "The remaining notes are on the crystal's structure and ground state.", "Another structure of this formula, one built by analogy with a form of CoPt₃, in space group R-3m, lies 6 meV per atom below the crystal."]}, "run_times": {"this_property": ["r²SCAN relaxation in a fixed cell, 7 runs (8 atoms, 1,125 k-points, spin-polarised): from 11 s to 22 s (both of those: 3 steps) on 16 vCPUs, summing to 1.8 min."]}}